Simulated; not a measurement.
{"formula": "Li2Ag(CO3)2", "space_group": "P-1", "property": "refractive index and optical absorption", "method": {"name": "r²SCAN by independent particles, moved to HSE06's gap, without excitons, local fields, phonons or spin–orbit coupling", "program": "dft", "known_error": "We have no test on magnets, and in our tests on 54 other crystals with direct gaps over 1.2 eV, it missed the refractive index measured below the gap by 3% on average."}, "notes": ["The onsets share the error of HSE06's gap. We have no test on such magnets, and in our tests on 44 magnetic insulators of 3d metals HSE06 missed the measured gap by 0.7 eV on average.", "The remaining notes are on the crystal's structure and ground state.", "r²SCAN can choose the wrong magnetic order, or give one to a crystal that really has none."], "caution": "Some of these results are doubtful; see the notes after them.", "values": {"refractive_index_at_long_wavelengths": 1.88, "electronic_permittivity": 3.54, "refractive_index_at_589_nm": 2.11, "refractive_index_at_589_nm_by_polarisation": {"at 55° from c": 1.62, "at 47° from c": 2.13, "at 31° from a": 2.49}, "birefringence_at_long_wavelengths": 0.543, "birefringence_at_589_nm": 0.875, "abbe_number": null, "onset_of_direct_absorption_at_1_per_μm_eV": 2.21, "onset_above_band_gap_eV": 0.11, "onset_of_direct_absorption_at_10_per_μm_eV": 2.73, "direct_absorption_at_589_nm_per_μm": 0, "efficiency_of_an_ideal_solar_cell_0.5_μm_thick_by_direct_absorption_percent": 14.4}, "structure": {"cell": {"a": 4.785, "b": 4.951, "c": 5.837, "alpha": 77.01, "beta": 83.84, "gamma": 61.64}, "sites": [["Li", "2i", 0.2914, 0.463, 0.6486], ["Ag", "1a", 0, 0, 0], ["C", "2i", 0.3624, 0.2162, 0.2527], ["O", "2i", 0.0877, 0.2334, 0.233], ["O", "2i", 0.373, 0.4459, 0.3078], ["O", "2i", 0.3856, 0.0335, 0.7788]], "relaxed_in": "r²SCAN", "starting_structure": "a calculated one from the Alexandria database"}, "ground_state": {"method": "r²SCAN", "program": "dft", "energy_above_hull_meV_per_atom": 9, "magnetic_order": "antiferromagnetic", "kind_of_order_is_decided_in_this_method": false}, "notes_on_the_results": {"notes": ["Every transition is moved up by 1.28 eV, which makes the least direct gap 2.21 eV, as in HSE06. The band gap in HSE06 is 2.10 eV, and without phonons nothing is absorbed between the two.", "The transition across r²SCAN's least direct gap is forbidden or nearly so: its Kane energy 2|p|²/m is under 0.01 eV. No transition at that point up to 3.0 eV higher has a mean Kane energy of 1 eV.", "Some polarisation reaches 1 per μm at 2.21 eV, and at 3.08 eV all of them do, a spread of 0.86 eV. The first polarisation lies at 20° from b and the last at 49° from b, 69° apart. In between, the strongest absorption falls back to 0.04 per μm, at 2.42 eV.", "Up to 9 eV, the mean ε₂, smoothed by 0.1 eV, has peaks of 5.1 at 2.9 eV, 2.1 at 3.6 eV, 1.7 at 4.3 eV and 1.3 at 4.9 eV.", "The mean index rises by 0.4206 from 656 to 486 nm, for an Abbe number of 2.7, which doesn't count, since the crystal absorbs at or near those wavelengths.", "Sunlight (AM1.5G) offers 12.5 mA/cm² above the band gap of 2.10 eV, of which a film 500 nm thick on a mirror, with no reflection at its front, absorbs 8.7 by direct transitions. With only the radiative loss of a perfect absorber with that gap, a film's efficiency would be 14.4%. That is as uncertain as the absorption near the edge.", "The shift exceeds the gap that it corrects, so the strength of the absorption near the edge is uncertain. Where that absorption is strong, the index is uncertain too, even at long wavelengths. In a magnet one shift for all transitions is crude, and those within an ion's own shell, which colour many such crystals, are missing. Local fields, which are strong in a molecule or a molecular ion, would lower the index most along its bonds, and can halve the birefringence, though they hardly changed a carbonate's.", "The remaining notes are on the crystal's structure and ground state.", "The magnetic order is undecided, since the lowest states are too close to rank with confidence.", "The gap depends on the order: in r²SCAN and on the same k-points, another state, with a net moment of 1.0 μB per formula unit, has a gap that is 0.09 eV narrower.", "Without a U, the gap in r²SCAN of a compound with moments on an open d shell can be several times too narrow."]}, "run_times": {"this_property": ["HSE06 single point with band energies (22 atoms, 36 k-points, bands at 6 k-points, spin-polarised): 52 s on 16 vCPUs (Intel Xeon).", "r²SCAN single point with independent-particle optics (22 atoms, 192 k-points, 126 bands, k·p interpolation between the k-points, spin-polarised): 36 s on 16 vCPUs (AMD EPYC).", "r²SCAN single point with independent-particle optics (22 atoms, 192 k-points, 1 k-point for the optics, 28 empty bands, spin-polarised): 20 s on 16 vCPUs (AMD EPYC).", "Together these used 29 vCPU-minutes."]}}